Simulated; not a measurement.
{"formula": "ScFe2Ga", "space_group": "Pmma", "property": "plasma frequency and Fermi velocity", "method": {"name": "r²SCAN", "program": "The DFT code and BoltzTraP2 26.3.1", "known_error": "In our tests on 28 metals, its plasma frequencies missed the measured ones by 13% in the median and were mostly too high, most of all in the magnets Fe and FeSn, at 1.7 and 2.6 times the measured."}, "notes": ["BoltzTraP2 interpolated the bands from 693 irreducible k-points. The sums over the Fermi surface are at 300 K, without spin–orbit coupling. The plasma frequency is Drude's, unscreened. All electrons are taken to have one mean free path λ, which isn't calculated. Correlations that make electrons heavier are left out.", "These are the figures of the magnetic order that is given, and can change much with that order.", "The remaining notes are on the crystal's structure and ground state.", "r²SCAN puts the magnetic metals Cr, Fe and Co too low in energy beside many of their compounds, so one that has been made can seem unstable, most of all where that element is among its competing phases.", "r²SCAN can give a metal moments that are too large, or that the real one lacks, and can choose the wrong order."], "caution": "The crystal's structure or ground state is in some doubt; see the notes after the results.", "values": {"plasma_frequency_eV": 3.65, "rms_fermi_velocity_1e5_m_per_s": 3.72, "resistivity_times_mean_free_path_1e-16_ohm_m2": 15.9, "lowest_plasma_frequency_eV": 3.21, "highest_plasma_frequency_eV": 4.11, "resistivity_times_mean_free_path_along_best_axis_1e-16_ohm_m2": 13.9, "resistivity_times_mean_free_path_along_worst_axis_1e-16_ohm_m2": 19.8, "spin_polarisation_of_current_percent": 55}, "structure": {"cell": {"a": 4.832, "b": 3.948, "c": 6.479}, "sites": [["Sc", "2e", 0.25, 0, 0.3127], ["Fe", "2b", 0, 0.5, 0], ["Fe", "2e", 0.25, 0, 0.8921], ["Ga", "2f", 0.25, 0.5, 0.6495]], "relaxed_in": "r²SCAN", "starting_structure": "a calculated one from the Alexandria database"}, "ground_state": {"method": "r²SCAN", "program": "dft", "energy_above_hull_meV_per_atom": 70, "magnetic_order": "ferromagnetic", "kind_of_order_is_decided_in_this_method": false}, "notes_on_the_results": {"notes": ["The plasma frequency is 4.11 eV along b, 3.58 along a and 3.21 along c, with a root mean square of 3.65.", "The resistivity times λ is 13.9 × 10⁻¹⁶ Ω m² along b, 15.2 along a and 19.8 along c, with a harmonic mean of 15.9.", "The mean plasma frequency is 3.22 eV for the majority spin and 1.72 eV for the minority spin, which add in squares. In these sums the two spins have 0.24 and 0.33 states per eV and atom, with root-mean-square velocities of 5.08 and 2.30 × 10⁵ m/s. With one relaxation time, the current's spin polarisation is 55%, in favour of the majority spin.", "The remaining notes are on the crystal's structure and ground state.", "The magnetic order is undecided, since the lowest states are too close to rank with confidence."]}, "run_times": {"this_property": ["r²SCAN single point with band energies, 5 runs (8 atoms, 756 k-points, spin-polarised): from 18 s (bands at 108 k-points) to 26 s (bands at 693 k-points) on 16 vCPUs, summing to 1.8 min.", "BoltzTraP2, band interpolation and Boltzmann transport, 3 runs (8 atoms): from 6 s (10 bands, 108 irreducible k-points) to 10 s (12 bands, 693 irreducible k-points) on 4 vCPUs (AMD EPYC), summing to 24 s.", "Together these used 30 vCPU-minutes."]}}